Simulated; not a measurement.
{"property": "binding energies and charge levels of a defect pair", "host": "silicon", "formula": "Si", "space_group": "Fd-3m", "defect": "B on a site of Si next to Sn on a site of Si", "symbol": "B_Si–Sn_Si", "method": "The defects' values and the gaps are calculated by DFT, and not measured. The main ones are the hybrid HSE06's, with r²SCAN's beside them where those were obtained. The program is the DFT code, a plane-wave PAW code, at 420 eV, with one mean-value k-point in each supercell. In every functional the cell is held at r²SCAN's lattice, and the host's sites and the distances between them are r²SCAN's. At each charge r²SCAN relaxed many starts in the small cell (sites, bonds made or broken, spins and random moves), and the best of those in the main cell. HSE06 then relaxed the best few at the charges that might be stable, with further starts where a carrier might settle on one atom. In the main cell the lowest states' energies add r²SCAN's change from that k-point to a 2×2×2 mesh. Charged cells have Kumagai and Oba's correction (Phys. Rev. B 89, 195205), by our own code, with the static permittivity. Band edges are the perfect crystal's in the same functional, a hybrid's from a coarse mesh plus r²SCAN's change to a fine one, and they aren't shifted to the measured gap. As a check of the size, r²SCAN's lowest structures were relaxed again in the large cell. There is no spin–orbit coupling, dispersion term or vibrational energy. Each run's spin is collinear and fixed. Open shells with no net spin were tried only on dangling bonds in a covalent crystal, or where some moments had turned over by themselves. Holes on separate anions were mostly tried only with parallel spins, so their net spin is undecided.", "known_error": "Against 60 measured levels of pairs, most of them in Si and none a deep one in an oxide, this method's HSE06 missed by 0.09 eV on average and by at most 0.42, so close levels or spins may be in the wrong order, and 14 of the 60 came out metastable or at or beyond a band's edge. Against 18 measured binding energies HSE06 missed by 0.21 eV on average and by at most 0.74, nearly always binding too strongly. Other functionals' values weren't checked against measurements. Levels in wide-gap oxides and nitrides are probably less sure, since they move with the share of exact exchange. The large cell moved about 95% of r²SCAN's levels and bindings by 0.09 eV or less, though it tends to move a layered host's further. Searching 61 defects again, with three times the random moves, found a lower state in HSE06 for 5 of them, by 0.2 to 0.5 eV, and at 7 of 183 stable charges.", "definitions": "The two parts are nearest neighbours of their kinds of site, and an interstitial lies beside its partner or on an atom beside it. A binding energy is the separate parts' energy less the pair's, so it's positive where they attract. At a fixed charge the parts share it in the cheapest way that their counted states allow, which may leave a hole (h⁺) or an electron (e⁻) to the crystal. At a given Fermi level each has its own stable charge, and electrons come and go at that level. A neutral defect is the lowest of its neutral state and its charged ones with their carriers given to the crystal, at the band's edge or self-trapped. Each charge has the lowest sites, shape and spin that were found for it, so a level may join states on unlike sites. Levels are thermodynamic. Stable charges, structures and unlabelled values are HSE06's. A level at or just beyond an edge is of a localised state, and may lie inside the real gap, above all where HSE06's is too narrow. Another functional's values are for the same charges, from its own valence band, and may lie outside its own gap. They're left out where no such state was obtained in it, or its lowest isn't counted. A state isn't counted if a carrier has over 30% of its weight spread on the far half of the atoms, so shallow, hydrogen-like levels are missing, and such a donor or acceptor shows as charged across the gap. Nor is one in which the host breaks down at an extreme charge, by joining its anions with more holes than the parts bring or by further atoms leaving their sites, though most that have a milder charge's shape do count, as do most pairs with v_O at +2. Such states weren't searched in full. A state's energy is its cell's less the perfect cell's, with its electrons exchanged at the valence band's top and no reservoir for its atoms. Its nearest atoms are in Å from its middle. An atom's moment is the spin in its share of the cell, which can be a neighbour's dangling bond's. A small v is a vacancy.", "notes_with_values_in_HSE06_unless_they_name_another_method": [], "band_gap_eV": {"HSE06": 1.14, "r2SCAN": 0.77}, "binding_energies": {"at_fixed_charge": [{"reaction": "B_Si(-1) + Sn_Si(0) → B_Si–Sn_Si(-1)", "binding_eV": {"HSE06": 0.18, "r2SCAN": 0.18, "r2SCAN_in_the_large_cell": 0.17}}], "by_fermi_level_in_HSE06": [{"fermi_level": "the valence band's top", "reaction": "B_Si(-1) + Sn_Si(0) → B_Si–Sn_Si(-1)", "binding_eV": {"HSE06": 0.18}}, {"fermi_level": "mid-gap", "reaction": "B_Si(-1) + Sn_Si(0) → B_Si–Sn_Si(-1)", "binding_eV": {"HSE06": 0.18}}, {"fermi_level": "the conduction band's bottom", "reaction": "B_Si(-1) + Sn_Si(0) → B_Si–Sn_Si(-1)", "binding_eV": {"HSE06": 0.18}}], "between_neutral_defects_in_HSE06": {"binding_eV": {"HSE06": 0.18}, "with_their_carriers_in_the_crystal": ["B_Si–Sn_Si(-1)", "B_Si(-1)"]}, "further_apart_in_r2SCAN": {"charge": -1, "about": "Some pairings beyond nearest neighbours, on the nearest pair's kinds of site, each relaxed once at its spin, with no search. A negative energy means that it's bound more strongly.", "pairings": [{"sites_apart_Å": 3.85, "energy_above_the_nearest_pair_eV": {"r2SCAN": 0.11}}, {"sites_apart_Å": 4.52, "energy_above_the_nearest_pair_eV": {"r2SCAN": 0.17}}, {"sites_apart_Å": 5.45, "energy_above_the_nearest_pair_eV": {"r2SCAN": 0.16}}]}}, "stable_charges_in_HSE06": [-1], "charge_transition_levels": [], "parts_alone": {"B_Si": {"stable_charges_in_HSE06": [-1], "charge_transition_levels": []}, "Sn_Si": {"stable_charges_in_HSE06": [0], "charge_transition_levels": []}}, "states": [{"method": "HSE06, with r²SCAN's change to the finer mesh in its energy", "charge": -1, "stable_for_fermi_levels_eV": [0.0, 1.14], "net_spin_μB": 0, "structure": "One B lies on a 4-fold site of Si, with 3 Si at 2.05 Å and 1 Sn at 2.29 Å. One Sn lies on a 4-fold site of Si, with 1 B at 2.29 Å and 3 Si at 2.56 Å. Those two atoms are 2.29 Å apart.", "energy_eV": {"HSE06": -4910.071}, "of_which_Kumagai_Oba_correction_eV": 0.086, "nearest_atoms": ["B 0.66 0.66 -0.66", "Sn -0.66 -0.66 0.66", "Si 1.78 1.78 0.64", "Si 1.78 -0.64 -1.78", "Si -0.64 1.78 -1.78", "Si -2.23 -2.23 -0.62", "Si -2.23 0.62 2.23", "Si 0.62 -2.23 2.23"]}], "search": {"charges_tried": [-3, -2, -1, 0, 1], "r2SCAN_relaxations_in_the_small_cell": 159, "r2SCAN_relaxations_in_the_main_cell": 5, "HSE06_relaxations": 1}, "host_crystal": {"lattice": "relaxed in r²SCAN", "primitive_cell_Å": ["0.0000 2.7221 -2.7221", "-2.7221 -2.7221 0.0000", "0.0000 2.7221 2.7221"], "atoms_Å": ["Si -2.0415 0.6805 -2.0416", "Si -0.6805 2.0416 2.0416"], "static_permittivity_in_r2SCAN_xx_yy_zz": [11.7, 11.7, 11.7], "supercells": {"small": {"atoms": 64, "nearest_image_Å": 10.9}, "main": {"atoms": 216, "nearest_image_Å": 16.3, "matrix": [[-3, -6, -3], [-3, 0, 3], [-3, 0, -3]], "k_point": [0.23, -0.23, -0.25]}, "large": {"atoms": 512, "nearest_image_Å": 21.8}}}, "run_times": ["search of many r²SCAN relaxations, four at a time, in the small cell, 8 runs (64 atoms): 269 to 625 s each on 16 vCPUs (AMD EPYC).", "r²SCAN relaxation, in the main cell, 9 runs: 68 to 431 s each on 8 vCPUs (AMD EPYC, Intel Xeon).", "HSE06 band edges, in the primitive cell (2 atoms): 7 s on 32 vCPUs (AMD EPYC).", "r²SCAN band edges, in the primitive cell, 2 runs (2 atoms): 6 to 14 s each on 32 vCPUs (AMD EPYC).", "HSE06 relaxation, in the main cell, 2 runs: 7 to 8 s each on one H100.", "r²SCAN single point, in the main cell on 2×2×2 k-points, 6 runs: 87 to 144 s each on 16 vCPUs (AMD EPYC).", "r²SCAN single point, in the main cell: 55 s on 8 vCPUs (AMD EPYC).", "r²SCAN relaxation, in the large cell: 113 s on 32 vCPUs (AMD EPYC).", "r²SCAN relaxation, in the large cell: 9 s on one H100."]}